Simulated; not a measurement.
{"formula": "Bi2Ga4O9", "space_group": "Pbam", "property": "Seebeck coefficient against doping and temperature", "of": {"carriers": "holes"}, "method": {"name": "Boltzmann equation at a constant relaxation time, on r²SCAN's bands with spin–orbit coupling", "program": "The DFT code and BoltzTraP2 26.3.1", "known_error": "In our only tests with gaps over 1 eV in r²SCAN, on three oxides and TiCoSb, whose gaps reach 2.2 eV, it fell short of all 14 measured coefficients, typically by a third. Our checks add no k-points between the lines that a note describes, so a value can occasionally be off by several times what they show, above all where many bands cross near an edge, as in a supercell."}, "notes": ["Each mass is that of one parabolic band with as many holes and the same conductivity or Seebeck coefficient.", "The values without an axis are for grains of all orientations side by side.", "While one sign of carrier conducts, the coefficient depends on how the relaxation time changes with energy, and not on its length. The second set of values has scattering in proportion to the density of states, which in doped crystals missed measurements by more, nearly always falling short, and sometimes had the wrong sign.", "Doping only moves the Fermi level in the static crystal's bands, which is crude at 10²¹ per cm³. Phonon drag and polarons are left out, and whether the crystal can be so doped or so heated isn't calculated.", "The remaining notes are on the crystal's structure and ground state.", "With spin–orbit coupling a gap in r²SCAN is usually too narrow, so it needn't be nearer the real one than the gap without."], "caution": "Some of these results are doubtful; see the notes after them.", "values": {"net_doping_per_cm3": [1e+18, 1e+19, 1e+20, 1e+21], "seebeck_coefficient_microvolt_per_K": {"300 K": [784, 586, 389, 195], "600 K": [831, 632, 434, 234], "900 K": [854, 655, 456, 257]}, "seebeck_coefficient_with_scattering_by_density_of_states_microvolt_per_K": {"300 K": [725, 527, 333, 168], "600 K": [818, 619, 422, 227], "900 K": [848, 650, 452, 253]}, "seebeck_coefficient_by_axis_microvolt_per_K": {"a": {"300 K": [792, 594, 396, 201], "600 K": [833, 635, 436, 236], "900 K": [851, 653, 454, 254]}, "b": {"300 K": [778, 580, 382, null], "600 K": [829, 631, 432, 233], "900 K": [853, 654, 456, 256]}, "c": {"300 K": [772, 574, 377, 184], "600 K": [827, 628, 430, 231], "900 K": [866, 668, 470, 272]}}, "conductivity_over_relaxation_time_1e18_per_ohm_m_s": {"300 K": [0.0058, 0.058, 0.58, 5.5], "600 K": [0.0045, 0.045, 0.45, 4.3], "900 K": [0.0037, 0.037, 0.37, 3.5]}, "conductivity_over_relaxation_time_by_axis_1e18_per_ohm_m_s": {"a": {"300 K": [0.0088, 0.088, 0.88, 8.5], "600 K": [0.0071, 0.071, 0.71, 6.9], "900 K": [0.0058, 0.058, 0.58, 5.6]}, "b": {"300 K": [0.0067, 0.067, 0.67, null], "600 K": [0.0051, 0.051, 0.51, 4.9], "900 K": [0.0041, 0.041, 0.41, 3.9]}, "c": {"300 K": [0.0019, 0.019, 0.19, 1.7], "600 K": [0.0014, 0.014, 0.14, 1.3], "900 K": [0.0011, 0.011, 0.11, 1.1]}}, "fermi_level_below_the_valence_band_top_eV": {"300 K": [-0.17, -0.11, -0.05, 0.02], "600 K": [-0.4, -0.28, -0.16, -0.03], "900 K": [-0.64, -0.46, -0.28, -0.09]}, "conductivity_mass_in_electron_masses": {"300 K": [4.8, 4.8, 4.9, 5.1], "600 K": [6.2, 6.2, 6.2, 6.5], "900 K": [7.7, 7.7, 7.7, 8.0]}, "seebeck_mass_in_electron_masses": {"300 K": [9.5, 9.5, 9.5, 9.2], "600 K": [6.8, 6.8, 6.8, 6.4], "900 K": [5.4, 5.4, 5.4, 5.1]}, "highest_power_factor_over_relaxation_time_1e10_W_per_m_K2_s": {"300 K": 21, "600 K": 24, "900 K": 23}, "doping_at_that_power_factor_per_cm3": {"300 K": 1e+21, "600 K": 1e+21, "900 K": 1e+21}, "seebeck_coefficient_at_that_power_factor_microvolt_per_K": {"300 K": 195, "600 K": 234, "900 K": 257}, "gap_of_these_bands_eV": 3.27}, "structure": {"cell": {"a": 7.965, "b": 8.311, "c": 5.906}, "sites": [["Bi", "4g", 0.1748, 0.3297, 0], ["Ga", "4e", 0, 0, 0.2582], ["Ga", "4h", 0.1492, 0.6632, 0.5], ["O", "2d", 0, 0.5, 0.5], ["O", "4g", 0.1473, 0.0685, 0], ["O", "4h", 0.1321, 0.0927, 0.5], ["O", "8i", 0.1301, 0.7929, 0.2433]], "relaxed_in": "r²SCAN", "starting_structure": "a calculated one from the Materials Project"}, "ground_state": {"method": "r²SCAN", "program": "dft", "energy_above_hull_meV_per_atom": 0, "magnetic_order": "none"}, "notes_on_the_results": {"notes": ["The bands have a gap of 3.27 eV, against a gap of 3.43 eV without spin–orbit coupling.", "Within 0.3 eV of their top, the valence bands have maxima at a point near k = (0, 0.23, 0) (2 valleys), at the zone-boundary point k = (0.5, 0, 0) (one valley, 0.04 eV lower), at the zone-boundary point k = (0, 0.5, 0.5) (one valley, 0.05 eV lower), at the zone-boundary point k = (0.5, 0, 0.5) (one valley, 0.07 eV lower) and further off at other points. Here k is in the reciprocal axes of the conventional cell. Valleys with a barrier of under 15 meV between them count as one. Where two bands cross, the interpolation can make the crossing look like a valley.", "The sums count the calculated bands' states within 1.2 eV of the band edges, with BoltzTraP2's limit on the Fermi function's argument (fd._FD_XMAX) set to 60. For the second set, our script finds the mean squared velocity at each energy in bins of 0.005 meV, on up to eight randomly shifted k-meshes.", "BoltzTraP2 interpolated the bands from 401 k-points that symmetry leaves distinct, and misses further points near the edges by about 1 meV. The crystal's lattice planes lie up to 8.3 Å apart, so each k-point near a band edge was put on a line of 12 across the zone, at right angles to those planes. As a check, the sums were repeated with lines of half as many, and with a Fourier series that is smoother from one line to the next, each time with other random shifts. That changes the given tables of Seebeck coefficients and conductivities by 5% or less, with a coefficient's size taken as at least 86 μV/K and at most 500. Any that it changes by over 5%, or doesn't give, is null, as is an axis's coefficient wherever its conductivity is. So is any mass or power factor that rests on one, or itself changes by over 10%, or whose best doping isn't settled.", "The highest power factor is sought among the dopings of 10¹⁷ to 10²¹ per cm³ that give the coefficient the carriers' own sign, and leave the Fermi level within 0.5 eV of the gap. At 300, 600 and 900 K it is still rising at one of those limits.", "The remaining notes are on the crystal's structure and ground state.", "The crystal's relaxation began in space group Pnma with 60 atoms in the primitive cell, and ended within 0.03 Å of the higher symmetry of space group Pbam.", "The ground state's band edges weren't searched for again with spin–orbit coupling, so its gap with that may be too wide.", "Without spin–orbit coupling, a wide gap in r²SCAN of an oxide of Bi is typically within about 10% of the measured edge of absorption."]}, "run_times": {"this_property": ["r²SCAN+SOC single point with band energies, 3 runs (30 atoms, 24 k-points): from 37 s (bands at 30 k-points) to 1.9 min (bands at 127 k-points) on 16 vCPUs, summing to 3.1 min.", "r²SCAN+SOC single point with band energies, 2 runs (30 atoms, 24 k-points): 1.8 min (bands at 129 k-points) and 4.6 min (bands at 128 k-points) on 16 vCPUs (Intel Xeon).", "BoltzTraP2, band interpolation and Boltzmann transport, 3 runs (30 atoms, 23 bands): from 35 s to 40 s (both of those: 401 irreducible k-points) on 4 vCPUs (Intel Xeon), summing to 1.9 min.", "BoltzTraP2, band interpolation and search for valleys (30 atoms, 23 bands, 150 irreducible k-points): 3 s on 4 vCPUs (AMD EPYC).", "Together these used 2.7 vCPU-hours."]}}